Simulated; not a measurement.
{"reaction": "Ga(NEt2)3 + H2O → Ga(NEt2)2(OH) + HNEt2", "what": "Exchange of NEt2 in tris(diethylamido)gallium with H2O, in the gas", "ligands": {"NEt2": "diethylamido", "OH": "hydroxo"}, "about": "Each species is calculated as one uncharged molecule in vacuum, in its lowest form found, whatever its form in a real solid, liquid or vapour. Molecules are chosen to fill series, and some have never been made.", "series": ["Exchange of NEt2 in M(NEt2)3 with H2O, in the gas", "Exchange of X in GaX3 with H2O, in the gas", "Exchange of NEt2 in Ga(NEt2)3 with a co-reactant, in the gas"], "method": {"program": "The DFT code, in Gaussian basis sets, with all electrons and scalar relativity (X2C).", "structures": "Shapes, conformers and spins were searched with the learned potential OrbMol-v2. The lowest few of each spin were then relaxed in PBE0-D3(BJ), which also gave the harmonic vibrations. That used x2c-TZVPPall on C and H, and the energies' basis on other atoms.", "energies": "Single points on those structures, each with a search for lower electronic states, in x2c-TZVPPall (quadruple zeta from K on) with added diffuse functions, and with no counterpoise correction. Open shells are unrestricted, and so is a singlet where that lowers it. Each species has the spin that is lowest in ωB97M-V, which is the main method. ωB97M(2) is a double hybrid.", "CCSD(T)": "On restricted Hartree–Fock orbitals, in x2c-TZVPPall, plus MP2's change on going to x2c-QZVPPall with added diffuse functions. Hf to Hg instead have cc-pwCVTZ-PP and cc-pwCVQZ-PP, with core potentials. The valence is correlated, with any shells just under it, and the rest is frozen. It isn't extrapolated to a complete basis.", "thermal_terms": "An ideal gas at 1 bar, of rigid rotors with PBE0-D3(BJ)'s unscaled harmonic vibrations. The entropy of modes under about 100 cm⁻¹ is damped by Grimme's formula. Only one conformer counts, so entropies and free energies of floppy molecules are rough. All the methods share these terms, and the spin–orbit shift.", "charges_and_bond_orders": "Intrinsic charges and spin populations come from the DFT code's own form of intrinsic atomic orbitals, and bond orders are Wiberg–Mayer indices in similar orbitals.", "spin_orbit_coupling": "Only degenerate radicals' first-order lowering is counted, from their PBE0 orbitals, or for a free atom from the DFT code's built-in PBE atom."}, "check_against_measurements": "This reaction counts as unchecked, as the check had too few cases like it. On 30 measured exchange enthalpies (nearly all the mean, per ligand, of replacing all of a centre's halides, methyls or hydrides with HF or water), ωB97M-V is off by a mean of 5 kJ/mol (11%), and passes the marks that were set beforehand.", "check_of_the_search": "Of 139 random reactions that were searched again, with 2.5 times the effort and other random starts, 0 of 263 species and 2 of 32 saddles came out over 4 kJ/mol lower. The largest fall in a barrier was 41 kJ/mol (13%). The reaction enthalpies moved by a mean of 0.1 kJ/mol (0.04%). That leaves out 1 whose repeat hadn't ended.", "products_less_reactants": {"enthalpy_at_298_K_kJ_per_mol": {"ωB97M-V": -23.5, "PBE0-D3(BJ)": -24.2, "r²SCAN-D4": -27.9, "ωB97M(2)": -26.4, "CCSD(T)": -23.6}, "agreement": "The 5 values agree on its sign. They span 4 kJ/mol, or 19% of ωB97M-V's.", "its_parts_kJ_per_mol": {"ωB97M-V electronic energy": -26.9, "spin–orbit shift": 0.0, "PBE0-D3(BJ) zero-point energy": 7.2, "heating to 298 K": -3.8}, "PBE0-D3(BJ)_entropy_at_298_K_J_per_mol_K": 47, "ωB97M-V_Gibbs_energy_at_1_bar_kJ_per_mol": {"298 K": -37, "500 K": -48, "700 K": -59}, "D3(BJ)_dispersion's_part_of_PBE0's_value_kJ_per_mol": 23.9}, "barrier": {"path": "One step, in the reactant's spin, in which one molecule of the co-reactant binds to the centre, and passes a hydrogen to the leaving ligand's donor atom. No other mechanism was searched, and one may be faster. Any complex of the two reactants isn't calculated here. Where a Lewis acid meets a base such as NH3 or H2O, the barrier from their complex can be higher by 100 kJ/mol or more.", "search": "It's the lowest found in 48 tries with the learned potential OrbMol-v2, refined in PBE0-D3(BJ). Only the potential's own saddle, which lies close by, was followed downhill to both sides.", "check_against_measurements": "This kind of step is unchecked, as the check had no such case. A check on 9 measured activation energies (of β-hydride elimination from alkyls of B, Al and Ga, and of the decay of SiH4, Si2H6 and GeH4) missed its marks, as only 5 gave a saddle in PBE0. With ωB97M-V added for such saddles, 9 of the same cases give one, and ωB97M-V is off by a mean of 10 kJ/mol (6.3%), and most on Si2H6, whose saddle lies under its products. Its changes between like molecules are 83% off, and too few are clear for a verdict.", "notes": ["The saddle lies below the separate reactants, which first bind to each other.", "In enthalpy the saddle lies below the separate products, so parting those takes more than this barrier."], "from_the_separate_reactants_to_the_saddle_without_tunnelling": {"enthalpy_at_298_K_kJ_per_mol": {"ωB97M-V": -27.2, "PBE0-D3(BJ)": -31.7, "r²SCAN-D4": -37.6, "ωB97M(2)": -24.7}, "agreement": "The 4 values agree on its sign. They span 13 kJ/mol, or 48% of ωB97M-V's.", "its_parts_kJ_per_mol": {"ωB97M-V electronic energy": -22.3, "spin–orbit shift": 0.0, "PBE0-D3(BJ) zero-point energy": 1.1, "heating to 298 K": -6.0}, "PBE0-D3(BJ)_entropy_at_298_K_J_per_mol_K": -167, "ωB97M-V_Gibbs_energy_at_1_bar_kJ_per_mol": {"298 K": 23, "500 K": 56, "700 K": 89}, "D3(BJ)_dispersion's_part_of_PBE0's_value_kJ_per_mol": -15.1}, "saddle_in_PBE0-D3(BJ)": {"imaginary_wavenumber_cm⁻¹": 744, "breaking": [{"bond": "O–H", "length_Å": 1.129, "order": 0.49}, {"bond": "Ga–N", "length_Å": 1.968, "order": 0.63}], "forming": [{"bond": "N–H", "length_Å": 1.427, "order": 0.33}, {"bond": "Ga–O", "length_Å": 2.065, "order": 0.38}], "moving_hydrogen's_intrinsic_charge_e": 0.35, "centre's_intrinsic_charge_e": 0.93, "atoms_Å": "Ga 0.000 0.000 0.000; C -3.203 -0.715 -0.763; C -2.954 -0.032 0.567; N -1.724 0.751 0.578; C -1.644 1.644 1.725; C -1.468 0.942 3.061; H -3.304 0.016 -1.567; H -4.123 -1.300 -0.716; H -2.383 -1.387 -1.024; H -3.790 0.648 0.786; H -2.961 -0.782 1.368; H -0.801 2.323 1.575; H -2.550 2.265 1.755; H -1.383 1.669 3.871; H -0.556 0.339 3.055; H -2.309 0.286 3.290; C 2.585 2.593 -0.929; C 1.728 2.319 0.303; N 1.491 0.923 0.567; C 2.606 0.200 1.134; C 2.820 0.457 2.620; H 2.733 3.666 -1.076; H 3.570 2.134 -0.837; H 2.119 2.182 -1.828; H 0.767 2.833 0.182; H 2.197 2.802 1.173; H 2.436 -0.871 0.988; H 3.537 0.426 0.595; H 1.945 0.144 3.193; H 2.990 1.516 2.824; H 3.688 -0.095 2.990; C 1.625 -1.516 -2.182; C 1.156 -2.412 -1.055; N 0.084 -1.818 -0.290; C -0.524 -2.715 0.665; C 0.316 -3.028 1.898; H 2.061 -0.591 -1.794; H 0.793 -1.250 -2.836; H 2.391 -2.015 -2.778; H 0.791 -3.360 -1.477; H 2.027 -2.680 -0.434; H -1.478 -2.292 0.993; H -0.772 -3.658 0.155; H -0.202 -3.728 2.557; H 1.275 -3.475 1.627; H 0.521 -2.117 2.467; O -0.713 1.125 -1.579; H -1.416 1.283 -0.710; H -0.212 1.913 -1.795"}}, "rates": {"method": "Transition-state theory for this one path, with no tunnelling or recrossing, for a free precursor molecule in 100 Pa of the co-reactant. It's capped where the step or its reverse would outrun the collisions of hard spheres 5 Å across. Where the two bind by over about 90 kJ/mol, most of the precursor can be held as their complex, and reacts more slowly than this. It's the forward rate alone, in the high-pressure limit, so a small molecule at a reactor's pressure can be far slower, and a surface far faster. The rates aren't checked against measurements, and an error of 10 kJ/mol changes one 8-fold at 300 °C. The methods share their entropies, whose error can be tenfold too, and isn't in the spread.", "200 °C": {"log10_of_the_rate_per_s": {"ωB97M-V": 4.3, "PBE0-D3(BJ)": 4.8, "r²SCAN-D4": 5.4, "ωB97M(2)": 4.0}, "spread_across_methods_in_powers_of_ten": 1.4, "in_ωB97M-V": {"set_by": "the saddle", "ΔH_kJ_per_mol": -27, "log10_of_the_prefactor_of_exp(−ΔH/RT)_per_s": 1.3}}, "300 °C": {"log10_of_the_rate_per_s": {"ωB97M-V": 3.8, "PBE0-D3(BJ)": 4.2, "r²SCAN-D4": 4.8, "ωB97M(2)": 3.6}, "spread_across_methods_in_powers_of_ten": 1.2, "in_ωB97M-V": {"set_by": "the saddle", "ΔH_kJ_per_mol": -27, "log10_of_the_prefactor_of_exp(−ΔH/RT)_per_s": 1.4}}, "400 °C": {"log10_of_the_rate_per_s": {"ωB97M-V": 3.6, "PBE0-D3(BJ)": 3.9, "r²SCAN-D4": 4.4, "ωB97M(2)": 3.4}, "spread_across_methods_in_powers_of_ten": 1.0, "in_ωB97M-V": {"set_by": "the saddle", "ΔH_kJ_per_mol": -26, "log10_of_the_prefactor_of_exp(−ΔH/RT)_per_s": 1.5}}}, "species": [{"species": "Ga(NEt2)3", "name": "tris(diethylamido)gallium", "formula": "C12H30GaN3", "spin": "singlet", "starts_relaxed": {"by the learned potential": 48, "by DFT, until clearly higher": 2}, "in_PBE0-D3(BJ)": {"bonds_to_the_centre": [{"ligand": "NEt2", "count": 3, "distances_Å": {"Ga–N": 1.827}, "bond_order": 0.91, "relaxed_force_constant_N_per_m": 324, "ligand's_intrinsic_charge_e": -0.29}], "angles_degrees": {"N–Ga–N": [115, 121, 125]}, "centre's_charge_e": {"intrinsic": 0.87, "Bader": 1.65}, "dipole_moment_D": 0.36, "highest_filled_level_eV": -5.63, "orbital_gap_eV": 5.41, "zero_point_energy_kJ_per_mol": 1093.7, "entropy_at_298_K_J_per_mol_K": 658, "strongest_harmonic_infrared_bands_[cm⁻¹,km/mol]": [[1217, 198], [2950, 243], [2975, 225], [3114, 161], [3123, 208]], "atoms_Å": "Ga 0.000 0.000 0.000; C -2.779 -0.200 -1.679; C -2.862 0.324 -0.259; N -1.601 0.856 0.207; C -1.704 1.943 1.153; C -2.203 1.537 2.533; H -2.492 0.599 -2.365; H -3.740 -0.607 -2.002; H -2.038 -0.998 -1.762; H -3.603 1.134 -0.224; H -3.261 -0.469 0.394; H -0.721 2.412 1.258; H -2.371 2.716 0.745; H -2.277 2.404 3.194; H -1.522 0.815 2.991; H -3.192 1.076 2.477; C 0.870 2.823 -1.327; C 1.704 2.350 -0.154; N 1.571 0.933 0.094; C 2.693 0.333 0.779; C 2.855 0.772 2.229; H 1.004 3.894 -1.490; H 1.162 2.297 -2.239; H -0.193 2.640 -1.158; H 1.458 2.961 0.730; H 2.762 2.555 -0.367; H 2.580 -0.754 0.751; H 3.619 0.566 0.231; H 1.965 0.511 2.808; H 3.000 1.851 2.306; H 3.718 0.285 2.690; C 0.639 -2.559 -2.632; C 1.182 -2.264 -1.240; N 0.193 -1.795 -0.296; C -0.787 -2.777 0.105; C -1.296 -2.543 1.515; H 0.216 -1.656 -3.078; H -0.146 -3.318 -2.600; H 1.431 -2.926 -3.289; H 1.658 -3.173 -0.843; H 1.971 -1.511 -1.321; H -1.648 -2.832 -0.581; H -0.312 -3.766 0.061; H -2.043 -3.291 1.790; H -0.473 -2.593 2.231; H -1.765 -1.560 1.607"}}, {"species": "H2O", "name": "water", "formula": "H2O", "smiles": "O", "spin": "singlet"}, {"species": "Ga(NEt2)2(OH)", "name": "bis(diethylamido)(hydroxo)gallium", "formula": "C8H21GaN2O", "spin": "singlet", "starts_relaxed": {"by the learned potential": 48, "by DFT, until clearly higher": 2}, "in_PBE0-D3(BJ)": {"bonds_to_the_centre": [{"ligand": "NEt2", "count": 2, "distances_Å": {"Ga–N": 1.804}, "bond_order": 0.96, "relaxed_force_constant_N_per_m": 377, "ligand's_intrinsic_charge_e": -0.27}, {"ligand": "OH", "count": 1, "distances_Å": {"Ga–O": 1.788}, "bond_order": 0.83, "relaxed_force_constant_N_per_m": 353, "ligand's_intrinsic_charge_e": -0.45}], "angles_degrees": {"N–Ga–N": [128], "N–Ga–O": [113, 119]}, "centre's_charge_e": {"intrinsic": 1.03, "Bader": 1.72}, "dipole_moment_D": 1.89, "highest_filled_level_eV": -5.86, "orbital_gap_eV": 5.44, "zero_point_energy_kJ_per_mol": 765.1, "entropy_at_298_K_J_per_mol_K": 560, "strongest_harmonic_infrared_bands_[cm⁻¹,km/mol]": [[827, 111], [1051, 127], [1231, 129], [3118, 157], [3125, 121]], "atoms_Å": "Ga 0.000 0.000 0.000; C -0.145 3.699 0.445; C -0.159 2.771 -0.763; N 0.640 1.578 -0.596; C 2.070 1.752 -0.771; C 2.498 1.802 -2.231; H -0.556 3.192 1.321; H 0.870 4.017 0.690; H -0.740 4.596 0.256; H -1.192 2.490 -0.979; H 0.184 3.323 -1.647; H 2.401 2.668 -0.263; H 2.589 0.929 -0.275; H 2.254 0.862 -2.730; H 1.998 2.609 -2.770; H 3.575 1.964 -2.314; C -3.505 1.157 0.586; C -2.843 0.227 -0.420; N -1.730 -0.523 0.122; C -2.089 -1.745 0.810; C -2.336 -2.924 -0.120; H -4.365 1.667 0.144; H -2.799 1.914 0.931; H -3.855 0.605 1.460; H -3.591 -0.471 -0.816; H -2.507 0.806 -1.285; H -2.982 -1.574 1.426; H -1.297 -2.007 1.520; H -1.432 -3.163 -0.685; H -3.127 -2.702 -0.839; H -2.635 -3.812 0.442; O 1.283 -1.144 0.494; H 0.968 -2.025 0.691"}}, {"species": "HNEt2", "name": "diethylamine", "formula": "C4H11N", "smiles": "CCNCC", "spin": "singlet"}], "run_times": ["search over shapes, conformers and spins, with the learned potential OrbMol-v2, 4 runs (3 to 46 atoms): 13 to 947 s each on 4 vCPUs (AMD EPYC).", "PBE0-D3(BJ) relaxations and vibrations, in the DFT code, 2 runs (33 to 46 atoms): 362 to 695 s each on 16 vCPUs (AMD EPYC).", "single points in four functionals, with PBE0's charges and bond orders, in the DFT code, 2 runs (33 to 46 atoms): 157 to 351 s each on 16 vCPUs (AMD EPYC).", "PBE0-D3(BJ) relaxations and vibrations, in the DFT code, 2 runs (3 to 16 atoms): 7 to 40 s each on 4 vCPUs (AMD EPYC).", "single points in four functionals, with PBE0's charges and bond orders, in the DFT code, 2 runs (3 to 16 atoms): 13 to 66 s each on 4 vCPUs (AMD EPYC).", "CCSD(T) in a triple-zeta basis, and MP2 in a quadruple-zeta one, in the DFT code, 2 runs (33 to 46 atoms): 56 to 212 s each on one H200.", "CCSD(T) in a triple-zeta basis, and MP2 in a quadruple-zeta one, in the DFT code (3 atoms): 3 s on 4 vCPUs (AMD EPYC).", "CCSD(T) in a triple-zeta basis, and MP2 in a quadruple-zeta one, in the DFT code (16 atoms): 30 s on 16 vCPUs (AMD EPYC).", "search for the saddle point, with the learned potential OrbMol-v2 (49 atoms): 3,235 s on 4 vCPUs (AMD EPYC).", "PBE0-D3(BJ) saddle search and vibrations, in the DFT code (49 atoms): 304 s on 32 vCPUs (AMD EPYC).", "single points in four functionals, with PBE0's charges and bond orders, in the DFT code (49 atoms): 236 s on 32 vCPUs (AMD EPYC)."]}